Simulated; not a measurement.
{"material": "amorphous Hf₅₈Al₃₇Y₅ oxide", "family": "amorphous high-κ oxides", "design": {"base": "Hf", "second": "Al", "second_percent": 37, "third": "Y", "third_percent": 5, "fourth": null, "fourth_percent": 0, "nitrogen": 0}, "nominal_atomic_percent": {"Al": 13.26, "Hf": 20.79, "O": 64.16, "Y": 1.79}, "method": "One cell of this glass, which learned potentials quenched from the melt and DFT then relaxed. One cell's values scatter about the glass's. Springs kept the hot anions from pairing. So fast a quench leaves more disorder than a real glass has, and the composition may really crystallise or unmix. VASP then calculated the cells in r²SCAN+rVV10 at one k-point, without spin. A cell counts as relaxed if no force is over 0.15 eV/Å. A learned potential proposes how the ions follow a strain or a field, and directions in which it slides are pinned. That can leave one cell's modulus a fifth too high. The moduli are Voigt's averages, an upper bound. Neighbours are counted within 1.32 times the cation's usual distance to its three nearest anions, and their means are over the cations. The mean bond length averages each kind of bond's median. The formation energy is from the elements' crystals and molecules, whose runs had their own cutoff and k-meshes, with no correction. The electrons' responses are plain r²SCAN's. The spectrum is of independent electrons on a finer mesh, with the empty bands raised by HSE06's shift. Tauc's line is fitted where α is 30,000 to 200,000 per cm, and no gap is given where it ends well below the cells' lowest transitions. The index is at 633 nm, from ε∞ in a finite field, with that spectrum's dispersion.", "check_against_measurements": {"summary": "Against measurements on dense films and bulk glasses of oxides and oxynitrides, this method's mean error, and its root-mean-square error in a change, were: density 1% low and 5% (45 cases); Young's modulus 18% low and 21% (29 cases); index 1% high and 3% (34 cases); dielectric constant κ 3% low and 37% (76 cases); Tauc gap 13% low and 23% (31 cases, and 1 with no value). Over amorphous materials of all sorts, they were 1% high and 2% for 50 bond lengths, and 1% high and 13% for 53 coordination numbers. No formation energy or thermal conductivity was compared.", "properties": {"density": {"bar": "met", "least_change_taken_as_resolved": "12%"}, "Young's modulus": {"bar": "missed, with an error in a change of 21% (23% among films), against a bar of 11% and 64% for predicting no change", "least_change_taken_as_resolved": "26%"}, "refractive index": {"bar": "missed, with an error in a change of 4.1% among films, against a bar of 3.5% and 19% for predicting no change", "least_change_taken_as_resolved": "7%"}, "dielectric constant κ": {"bar": "missed, with an error in a change of 37% (45% among films), against a bar of 15% and 90% for predicting no change", "least_change_taken_as_resolved": "57%"}, "Tauc gap": {"bar": "missed, with an error in a change of 23%, against a bar of 9% and 39% for predicting no change", "least_change_taken_as_resolved": "26%"}, "mean bond length": {"bar": "missed, with an error in a change of 2.7% among films, against a bar of 2% and 22% for predicting no change", "least_change_taken_as_resolved": "4%"}, "mean coordination number": {"bar": "missed, with an error in a change of 13% (15% among films), against a bar of 10% and 69% for predicting no change", "least_change_taken_as_resolved": "17%"}}}, "atoms_in_the_cell": {"Al": 14, "Hf": 21, "O": 66, "Y": 2}, "density_g_per_cm3": 7.546, "youngs_modulus_gpa": 174.048, "mean_coordination": 5.838, "mean_bond_length_angstrom": 2.041, "formation_energy_ev_per_atom": -3.569, "bulk_modulus_gpa": 149.848, "shear_modulus_gpa": 66.613, "failures": [], "structure_from_the_learned_potential": {"cubic_cell_side_angstrom": 10.589, "positions_angstrom": {"Al": [[9.584, 6.364, 7.474], [1.124, 10.129, 9.568], [2.608, 8.059, 0.475], [4.652, 6.173, 7.68], [4.843, 2.626, 4.394], [3.342, 5.37, 5.004], [2.452, 8.091, 3.597], [10.587, 2.969, 1.523], [8.228, 0.695, 0.666], [1.453, 2.742, 4.373], [0.136, 3.896, 6.486], [8.861, 4.938, 0.755], [3.488, 0.436, 7.527], [3.298, 3.697, 7.338]], "Hf": [[3.175, 0.319, 4.25], [4.811, 8.33, 5.582], [5.134, 8.643, 9.379], [5.122, 1.84, 1.361], [7.074, 0.509, 5.456], [8.365, 9.319, 7.79], [10.081, 8.693, 4.709], [8.828, 3.105, 8.821], [6.114, 5.993, 2.645], [0.291, 0.556, 6.794], [6.506, 4.239, 6.344], [7.501, 6.964, 5.369], [5.722, 9.373, 2.397], [5.912, 1.503, 8.771], [5.975, 4.831, 10.026], [2.477, 2.432, 10.401], [8.454, 8.039, 0.153], [0.38, 0.005, 1.983], [3.039, 5.225, 1.747], [2.053, 7.831, 7.259], [10.565, 5.564, 3.955]], "O": [[2.561, 6.335, 10.512], [7.112, 0.433, 7.477], [4.211, 2.071, 7.576], [7.263, 2.548, 5.3], [4.336, 5.425, 3.439], [2.745, 7.26, 2.121], [1.78, 9.763, 3.266], [7.069, 9.167, 9.488], [0.917, 1.939, 2.691], [9.774, 4.42, 2.367], [1.86, 3.439, 6.185], [6.557, 0.3, 1.108], [6.041, 2.847, 10.359], [3.035, 7.223, 5.142], [1.448, 4.017, 0.963], [3.082, 5.573, 6.951], [9.095, 1.792, 1.779], [6.924, 10.166, 3.716], [10.514, 5.667, 5.92], [9.679, 6.482, 0.542], [1.403, 1.056, 5.209], [0.926, 1.129, 0.103], [1.935, 4.832, 3.797], [7.092, 5.078, 4.347], [2.34, 3.694, 8.909], [8.111, 1.422, 9.673], [3.453, 9.914, 6.115], [10.072, 4.635, 8.067], [9.07, 7.866, 6.4], [4.955, 5.604, 0.997], [6.704, 8.826, 6.226], [4.066, 1.275, 10.226], [7.055, 3.034, 7.862], [8.959, 7.028, 3.972], [7.958, 5.561, 6.817], [3.182, 2.348, 3.937], [4.841, 10.339, 8.395], [9.227, 9.812, 0.691], [8.755, 7.511, 8.786], [4.112, 9.02, 3.791], [4.158, 7.893, 7.556], [5.569, 6.329, 6.14], [0.902, 9.086, 6.187], [0.637, 6.88, 8.148], [5.043, 4.482, 8.126], [7.351, 4.738, 1.643], [10.173, 10.032, 8.507], [5.899, 2.785, 2.989], [4.552, 3.927, 5.579], [5.093, 1.008, 5.104], [3.717, 3.293, 1.213], [10.013, 2.317, 7.287], [10.32, 3.466, 4.716], [1.255, 9.247, 0.618], [9.108, 10.398, 5.955], [4.308, 8.753, 0.56], [9.848, 3.608, 10.555], [4.301, 0.387, 2.437], [0.813, 7.419, 3.864], [1.862, 0.646, 8.194], [6.873, 7.738, 1.428], [5.602, 6.68, 9.139], [6.091, 7.619, 3.915], [7.91, 4.878, 9.735], [9.7, 9.945, 3.307], [2.347, 8.817, 9.04]], "Y": [[8.073, 3.233, 3.339], [0.857, 5.316, 9.728]]}}, "structure_relaxed_by_dft": {"cubic_cell_side_angstrom": 10.566, "positions_angstrom": {"Al": [[9.563, 6.362, 7.451], [1.125, 10.104, 9.558], [2.604, 8.043, 0.453], [4.659, 6.163, 7.685], [4.841, 2.62, 4.397], [3.307, 5.345, 4.999], [2.437, 8.068, 3.584], [0.003, 2.953, 1.514], [8.202, 0.678, 0.656], [1.456, 2.763, 4.355], [0.145, 3.9, 6.474], [8.843, 4.919, 0.743], [3.495, 0.435, 7.517], [3.308, 3.696, 7.322]], "Hf": [[3.156, 0.325, 4.245], [4.801, 8.312, 5.562], [5.122, 8.618, 9.365], [5.098, 1.833, 1.362], [7.054, 0.495, 5.442], [8.352, 9.303, 7.774], [10.082, 8.679, 4.687], [8.814, 3.093, 8.799], [6.097, 5.966, 2.652], [0.302, 0.548, 6.783], [6.494, 4.234, 6.332], [7.488, 6.957, 5.356], [5.688, 9.34, 2.377], [5.918, 1.494, 8.763], [5.972, 4.814, 10.036], [2.466, 2.427, 10.361], [8.432, 8.01, 0.153], [0.352, 0.01, 1.983], [3.031, 5.214, 1.742], [2.066, 7.795, 7.237], [10.516, 5.55, 3.938]], "O": [[2.57, 6.315, 10.47], [7.109, 0.432, 7.463], [4.206, 2.069, 7.553], [7.22, 2.544, 5.286], [4.313, 5.414, 3.45], [2.727, 7.246, 2.102], [1.727, 9.73, 3.307], [7.056, 9.143, 9.473], [0.915, 1.937, 2.696], [9.738, 4.4, 2.351], [1.875, 3.48, 6.147], [6.527, 0.294, 1.09], [6.047, 2.83, 10.345], [3.016, 7.206, 5.135], [1.443, 4.002, 0.963], [3.079, 5.589, 6.962], [9.085, 1.763, 1.767], [6.893, 10.161, 3.688], [10.503, 5.672, 5.908], [9.672, 6.461, 0.532], [1.409, 1.08, 5.211], [0.912, 1.13, 0.106], [1.914, 4.803, 3.772], [7.08, 5.067, 4.335], [2.319, 3.684, 8.87], [8.089, 1.405, 9.641], [3.443, 9.887, 6.113], [10.049, 4.632, 8.042], [9.058, 7.861, 6.375], [4.938, 5.606, 1.01], [6.698, 8.83, 6.187], [4.053, 1.263, 10.201], [7.043, 3.032, 7.846], [8.936, 7.012, 3.95], [7.951, 5.552, 6.793], [3.185, 2.354, 3.918], [4.846, 10.313, 8.378], [9.207, 9.779, 0.69], [8.72, 7.486, 8.753], [4.084, 8.997, 3.775], [4.172, 7.883, 7.546], [5.569, 6.322, 6.14], [0.912, 9.062, 6.177], [0.631, 6.883, 8.139], [5.025, 4.468, 8.126], [7.319, 4.722, 1.604], [10.158, 10.006, 8.495], [5.877, 2.794, 2.98], [4.532, 3.925, 5.583], [5.074, 0.994, 5.094], [3.723, 3.303, 1.173], [10.018, 2.317, 7.273], [10.281, 3.468, 4.712], [1.256, 9.235, 0.633], [9.101, 10.382, 5.938], [4.31, 8.735, 0.582], [9.828, 3.584, 10.526], [4.266, 0.38, 2.427], [0.811, 7.379, 3.843], [1.869, 0.634, 8.193], [6.86, 7.706, 1.427], [5.612, 6.661, 9.139], [6.061, 7.602, 3.904], [7.904, 4.864, 9.702], [9.64, 9.93, 3.301], [2.364, 8.78, 9.051]], "Y": [[8.052, 3.201, 3.33], [0.845, 5.31, 9.706]]}}, "run_times": ["melt and quench on the learned potential PET-MAD-S 1.6 (with VASP's single points, to correct its pressure), 6 runs (98 to 103 atoms): 4,860 to 7,428 s each on 4 vCPUs (AMD EPYC, Intel Xeon).", "r²SCAN+rVV10 relaxation in VASP, 6 runs (98 to 103 atoms): 317 to 480 s each on 16 vCPUs (AMD EPYC, Intel Xeon).", "r²SCAN response to a field in VASP, 4 runs (98 to 103 atoms): 1,462 to 1,682 s each on 16 vCPUs (AMD EPYC).", "r²SCAN+rVV10 force constants in VASP, 4 runs (98 to 103 atoms): 432 to 1,629 s each on 16 vCPUs (AMD EPYC, Intel Xeon).", "r²SCAN+rVV10 elastic constants in VASP, 6 runs (98 to 103 atoms): 917 to 1,251 s each on 16 vCPUs (AMD EPYC, Intel Xeon).", "HSE06 levels in VASP, 4 runs (98 to 103 atoms): 212 to 367 s each on 16 vCPUs (AMD EPYC).", "r²SCAN optical spectrum in VASP, 4 runs (98 to 103 atoms): 689 to 774 s each on 16 vCPUs (AMD EPYC)."]}